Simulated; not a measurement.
{"formula": "Ti2AlN", "space_group": "P6_3/mmc", "property": "a calculation that gave no result", "of": {"calculation": "a search for hops corrected by DFT", "settings": {"ion": "N", "by": "interstitial", "directions": 1}}, "method": {"name": "a search for hops corrected by DFT, for the crystal as relaxed in r²SCAN", "program": "UPET 0.3.1, and the DFT code"}, "structure": {"cell": {"a": 2.977, "c": 13.607}, "sites": [["Ti", "4f", "1/3", "2/3", 0.5857], ["Al", "2c", "1/3", "2/3", 0.25], ["N", "2a", 0, 0, 0]], "relaxed_in": "r²SCAN", "starting_structure": "a calculated one from the Materials Project"}, "ground_state": {"method": "r²SCAN", "program": "dft", "energy_above_hull_meV_per_atom": 0, "magnetic_order": "none"}, "notes_on_the_results": {"notes": ["No barrier is given for interstitial N, since one candidate hop was only screened, and not followed to its saddle, and the learned potential errs too much for this defect to be sure that this hop isn't the lowest. The search ran in the learned potential PET-MAD, in a supercell of 72 atoms that repeats every 8.9 Å, with the crystal's lattice held. The interstitial is neutral, since the crystal is a metal. As the potential relaxes it, without DFT, the interstitial can rest in several forms. Form A is at (0.67, 0.33, 0.25), with 3 Al at 1.89 Å and 2 Ti at 2.04 Å. Form B, which is 0.44 eV higher, is at (0.00, 0.00, 0.18), with 3 Al at 1.98 Å and 3 Ti at 2.08 Å. Energies are counted from the interstitial's lowest form, and the potential's values, with the same correction for the cell's size, are in brackets. Those, and the lengths of the hops, come from structures that the potential relaxed and DFT didn't. The interstitial's hop calculated in r²SCAN is one from form B to form B, of 2.98 Å along a, with its saddle at 1.66 eV (1.59). The potential's own energies, on structures that it relaxed and DFT didn't, give 1.59 eV. Taken as they stand, DFT's give a path in the ab plane at 1.66 eV, which includes +0.02 eV for the cell's size, from structures that the potential relaxed and DFT didn't. That figure fails a check, so it may be far off, and doesn't count as a value. In the supercell the potential has 1.57 eV for the saddle that limits its own easiest path, and on the same structures, with no atom moved, a second potential, PET-OMat, has 1.51 eV."]}, "run_times": {"this_calculation": ["The learned potential PET-MAD, relaxations and nudged elastic bands for an interstitial's hops (73 atoms, at least 7 paths, minima and saddles relaxed again with 289 atoms): 26 min on 16 vCPUs (Intel Xeon).", "The learned potential PET-MAD, finite-difference Hessian to precondition DFT's steps, 2 runs (73 atoms): 64 to 68 s each on 4 vCPUs (AMD EPYC).", "r²SCAN single point, 4 runs (73 atoms, 75 k-points): 42 s to 3.4 min each on 16 vCPUs, summing to 8.8 min.", "Together these used 9.5 vCPU-hours."]}}